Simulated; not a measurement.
{"formula": "K2TeCl6", "space_group": "P2_1/c", "property": "lattice thermal conductivity", "of": {"temperature_K": 600}, "method": {"name": "the phonons' Boltzmann equation with three-phonon, four-phonon and isotope scattering, and wave-like tunnelling between branches, on forces from r²SCAN+rVV10", "program": "The DFT code, phono3py 4.13 and FourPhonon 1.3, with our own scripts for the force constants", "known_error": "In our tests near 300 K, some in PBEsol, crystals that were too anharmonic for this method or had imaginary modes came out at 0.3 to 4 times the measured value."}, "notes": ["The crystal is taken as perfectly ordered, and any mixing of its elements on one kind of site, as in a solid solution, would usually lower the conductivity, and greatly if their masses differ widely.", "An element's sites are numbered in the order in which the structure lists them.", "Wavevectors q are in the reciprocal axes of the conventional cell.", "The values leave out spin–orbit coupling.", "The remaining notes are on the crystal's structure and ground state.", "The gap of a halide in r²SCAN+rVV10 is typically 25 to 35% too narrow, by our tests.", "With spin–orbit coupling a gap in r²SCAN+rVV10 is usually too narrow, so it needn't be nearer the real one than the gap without."], "caution": "Some of these results are doubtful; see the notes after them.", "structure": {"cell": {"a": 6.997, "b": 7.328, "c": 12.099, "beta": 124.46}, "sites": [["K", "4e", 0.2713, 0.0683, 0.7505], ["Te", "2a", 0, 0, 0], ["Cl", "4e", 0.1769, 0.0079, 0.2507], ["Cl", "4e", 0.229, 0.7095, 0.0335], ["Cl", "4e", 0.3353, 0.1957, 0.0387]], "relaxed_in": "r²SCAN+rVV10", "starting_structure": "a calculated one from the Materials Cloud three-dimensional crystals database, as copied in the data set Massive Atomic Diversity"}, "values": {"conductivity_W_per_m_K": null}, "ground_state": {"method": "r²SCAN+rVV10", "program": "dft", "energy_above_hull_meV_per_atom": 0, "magnetic_order": "none"}, "notes_on_the_results": {"notes": ["The conductivity isn't settled, since in displacements as large as thermal motion's at 600 K the cubic forces are 33.7% of the harmonic ones, and we trust force constants of the lattice at rest only up to 30%. The fitted force constants give no imaginary phonon.", "Its phonons' widths are on average 26.1% of their frequencies, counting none as over 100%, where we trust this perturbation theory only up to 8%. Without four-phonon scattering, whose calculated rates are unsure once they are so high, the mean width would be 16.0%. The solution itself came to 0.35 W/(m K), as a mean over directions. That and the figures below may be far off, and count as no values. In our tests, crystals that were too anharmonic mostly came out at 0.4 to 0.9 times their measured conductivities, but CuI at 4 times. The force constants were fitted to the forces in 78 randomly displaced supercells, with Born charges found by perturbation theory with r²SCAN.", "By direction, the solution came to 0.35 W/(m K) along a, 0.34 along b and 0.35 along c, and its principal values are 0.34, 0.34 and 0.38. The lowest lies 26° from a.", "The heat capacity is 1.44 MJ/(m³ K). In displacements as large as classical thermal motion's, the cubic forces are 34% of the harmonic ones. The strongest bonds set that figure, which says little of a loosely held atom. Over all the modes, most of which carry little heat, the phonons' widths are on average 26.1% of their frequencies, and would be 16.0% without four-phonon scattering. Four-phonon collisions make 31% of the scattering of those that carry the heat.", "Half of the heat is carried by phonons below 24 cm⁻¹, and nine tenths below 264, in a spectrum that reaches 297 and whose widest gap runs from 160 to 220. Half is carried by free paths of over 2.1 nm, in modes that hold 1.1% of the heat capacity. Half is carried by phonons that are faster than 1.6 km/s, and half by those that live longer than 1.4 ps. These medians follow whichever modes still carry the heat, so more scattering can raise them.", "By frequency, in steps of 50 cm⁻¹ from zero, the shares of the heat are 71, 7, 3, 0, 7 and 12%. By branch, counted from the lowest at each wavevector, the first 6 carry 21, 23, 21, 3, 3 and 1%, and the other 48 together 29%.", "These are the 8 modes with the largest shares of the heat on this mesh of 405 wavevectors, each with its number of equivalent wavevectors, its frequency, speed and lifetime, and their joint share: branch 3 at q = (0, 1/9, 0), ×2, 12 cm⁻¹, 2.2 km/s, 9.6 ps, 2.4%; branch 3 at q = (1/9, 1/9, −1/5), ×4, 23 cm⁻¹, 2.8 km/s, 2.7 ps, 2.1%; branch 2 at q = (0, 1/9, 0), ×2, 10 cm⁻¹, 1.9 km/s, 11 ps, 2.0%; branch 3 at q = (1/9, 1/9, 0), ×4, 24 cm⁻¹, 2.7 km/s, 2.4 ps, 1.9%; branch 3 at q = (1/9, 0, −1/5), ×2, 18 cm⁻¹, 3.0 km/s, 3.4 ps, 1.9%; branch 3 at q = (1/9, 0, 0), ×2, 20 cm⁻¹, 2.9 km/s, 3.3 ps, 1.9%; branch 2 at q = (1/9, 1/9, −1/5), ×4, 13 cm⁻¹, 1.9 km/s, 5.0 ps, 1.9%; branch 3 at q = (0, 1/9, 1/5), ×4, 25 cm⁻¹, 2.8 km/s, 2.2 ps, 1.8%. The modes nearest Γ also stand for the longer waves that the mesh misses, so their shares, and those of the lowest frequencies, depend on the mesh. The four-phonon rates are sampled at random, so the lifetime and share of a mode that is scattered mostly that way can be far off.", "It would be 16% higher without four-phonon scattering, the same with one isotope of each element, and the same by relaxation times, which treat every collision as resisting the flow. Tunnelling between modes gives 67% of it, or 0.24 W/(m K), which is left out of the shares of the heat above. Our own correction for the longest sound waves, which phono3py's mesh samples poorly, gives 4% of the conductivity. In grains of 100 nm, whose walls scatter every phonon, it is 0.35 W/(m K), or 100% as much. That includes 0.24 W/(m K) of tunnelling, which was calculated again with the walls' scattering added to the modes' widths. Of the heat in those grains, tunnelling aside, half is carried below 25 cm⁻¹ and nine tenths below 266, and the lowest three branches carry 63%. With tunnelling, the conductivity within such a grain is 0.34 W/(m K) along a, 0.34 along b and 0.35 along c. Tunnelling isn't calculated again for the mean values without four-phonon scattering and with one isotope of each element, but is held at 0.24 W/(m K).", "By the fitted force constants, the lowest optical mode at Γ is 37 cm⁻¹, moving the atoms mostly along a, with 44% of its kinetic energy on Cl (17% on Cl3 and 15% on Cl2), 35% on Te and 21% on K; and the lowest mode of the waves that double the cell, at q = (1/2, 0, 0), is 21 cm⁻¹, moving the atoms mostly along c, with 47% of its kinetic energy on Cl (22% on Cl1 and 13% on Cl2), 31% on Te and 21% on K. Under 40 cm⁻¹ the fit can be off by tens of cm⁻¹, and can hide a weak instability. A mode can be low because its atoms are heavy, so these shares needn't show which atom is held most loosely.", "At 600 K its phonons are strongly damped. Heat then also shifts their frequencies, which is left out, and can change the value by a third or more.", "A separate calculation of its harmonic spectrum, by frozen waves, found no imaginary mode at its own wavevectors."]}, "run_times": {"this_property": ["Drawing of randomly displaced supercells: 2 s on 4 vCPUs (AMD EPYC).", "r²SCAN+rVV10 single point, 82 runs: from 7 s (54 atoms, 2 k-points) to 26 s (90 atoms, 6 k-points) on 16 vCPUs (AMD EPYC), summing to 16 min.", "r²SCAN DFPT permittivity and Born charges with their ground state (18 atoms, 24 k-points, further k-points of its own for the field's response): 19 s on 16 vCPUs (AMD EPYC).", "phono3py and FourPhonon, phonon Boltzmann transport with three-phonon scattering and randomly sampled four-phonon processes, after a fit of force constants to given forces (18 atoms, 405 three-phonon q-points): 4.8 min on 16 vCPUs (Intel Xeon).", "Together these used 5.7 vCPU-hours."]}}